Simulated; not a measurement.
{"formula": "Li2Nb4O11", "space_group": "C2/c", "property": "Seebeck coefficient against doping and temperature", "of": {"carriers": "holes"}, "method": {"name": "Boltzmann equation at a constant relaxation time, on HSE06's bands with spin–orbit coupling, as our own script fitted them to its levels and r²SCAN's", "program": "The DFT code and BoltzTraP2 26.3.1", "known_error": "In our only tests with gaps over 1 eV in r²SCAN, on three oxides and TiCoSb, whose gaps reach 2.2 eV, it fell short of all 14 measured coefficients, typically by a third. Our checks add no k-points between the lines that a note describes, so a value can occasionally be off by several times what they show, above all where many bands cross near an edge, as in a supercell."}, "notes": ["Each mass is that of one parabolic band with as many holes and the same conductivity or Seebeck coefficient.", "The values without an axis are for grains of all orientations side by side. In so low a symmetry the axes are the conductivity's principal ones, which are found anew at each doping and temperature.", "While one sign of carrier conducts, the coefficient depends on how the relaxation time changes with energy, and not on its length. The second set of values has scattering in proportion to the density of states, which in doped crystals missed measurements by more, nearly always falling short, and sometimes had the wrong sign.", "Doping only moves the Fermi level in the static crystal's bands, which is crude at 10²¹ per cm³. Phonon drag and polarons are left out, and whether the crystal can be so doped or so heated isn't calculated.", "The remaining notes are on the crystal's structure and ground state.", "In a wide-gap oxide of Ti, V, Nb, Ta, Mo or W, the gap in r²SCAN is typically 0 to 15% below the measured edge of absorption, by our tests."], "caution": "Some of these results are doubtful; see the notes after them.", "values": {"net_doping_per_cm3": [1e+18, 1e+19, 1e+20, 1e+21], "seebeck_coefficient_microvolt_per_K": {"300 K": [626, 429, 247, 118], "600 K": [759, 561, 366, 186], "900 K": [816, 618, 420, 228]}, "seebeck_coefficient_with_scattering_by_density_of_states_microvolt_per_K": {"300 K": [525, 328, 142, 42], "600 K": [654, 456, 262, 100], "900 K": [729, 531, 334, 152]}, "seebeck_coefficient_by_axis_microvolt_per_K": {"best conducting": {"300 K": [607, 410, 225, 141], "600 K": [782, 584, 387, 197], "900 K": [821, 623, 425, 228]}, "second": {"300 K": [663, 466, 284, 91], "600 K": [732, 534, 339, 164], "900 K": [797, 598, 401, 213]}, "third": {"300 K": [579, 381, 194, 95], "600 K": [754, 557, 366, 222], "900 K": [872, 673, 478, 299]}}, "conductivity_over_relaxation_time_1e18_per_ohm_m_s": {"300 K": [0.011, 0.11, 0.99, 7.4], "600 K": [0.0072, 0.071, 0.7, 6.2], "900 K": [0.0054, 0.054, 0.53, 4.9]}, "conductivity_over_relaxation_time_by_axis_1e18_per_ohm_m_s": {"best conducting": {"300 K": [0.017, 0.17, 1.5, 12], "600 K": [0.011, 0.11, 1.1, 10], "900 K": [0.0088, 0.087, 0.87, 8.2]}, "second": {"300 K": [0.012, 0.12, 1.2, 9.2], "600 K": [0.0091, 0.091, 0.88, 7.0], "900 K": [0.0061, 0.061, 0.6, 5.3]}, "third": {"300 K": [0.003, 0.029, 0.24, 1.1], "600 K": [0.0015, 0.015, 0.14, 1.1], "900 K": [0.0012, 0.012, 0.12, 1.2]}}, "fermi_level_below_the_valence_band_top_eV": {"300 K": [-0.12, -0.06, 0.0, 0.09], "600 K": [-0.32, -0.2, -0.08, 0.06], "900 K": [-0.55, -0.37, -0.19, 0.0]}, "conductivity_mass_in_electron_masses": {"300 K": [2.6, 2.7, 2.9, 3.8], "600 K": [3.9, 3.9, 4.0, 4.6], "900 K": [5.2, 5.2, 5.3, 5.7]}, "seebeck_mass_in_electron_masses": {"300 K": [2.8, 2.8, 3.1, 4.4], "600 K": [3.9, 3.9, 4.0, 4.3], "900 K": [4.0, 4.0, 4.1, 4.1]}, "highest_power_factor_over_relaxation_time_1e10_W_per_m_K2_s": {"300 K": 10, "600 K": 21, "900 K": 26}, "doping_at_that_power_factor_per_cm3": {"300 K": 1e+21, "600 K": 1e+21, "900 K": 1e+21}, "seebeck_coefficient_at_that_power_factor_microvolt_per_K": {"300 K": 118, "600 K": 186, "900 K": 228}, "gap_of_these_bands_eV": 4.11}, "structure": {"cell": {"a": 10.968, "b": 6.156, "c": 12.712, "beta": 106.84}, "sites": [["Li", "8f", 0.1075, 0.2563, 0.5588], ["Nb", "4c", 0.25, 0.25, 0], ["Nb", "4e", 0, 0.617, 0.25], ["Nb", "8f", 0.1755, 0.0749, 0.2486], ["O", "4e", 0, 0.9913, 0.25], ["O", "8f", 0.077, 0.3374, 0.9079], ["O", "8f", 0.1152, 0.3656, 0.2474], ["O", "8f", 0.1576, 0.2532, 0.7206], ["O", "8f", 0.1693, 0.0731, 0.0935], ["O", "8f", 0.2465, 0.0093, 0.4058]], "relaxed_in": "r²SCAN", "starting_structure": "a calculated one from the Materials Project"}, "ground_state": {"method": "r²SCAN", "program": "dft", "energy_above_hull_meV_per_atom": 47, "magnetic_order": "none"}, "notes_on_the_results": {"notes": ["The bands are r²SCAN's, corrected by a fit to HSE06's own levels at 36 k-points. Near the edges the fit misses a point that is left out of it by about 3 meV, on average.", "The bands have a gap of 4.11 eV, against a gap of 3.12 eV in r²SCAN with spin–orbit coupling.", "The sums count the calculated bands' states within 1.2 eV of the band edges, with BoltzTraP2's limit on the Fermi function's argument (fd._FD_XMAX) set to 60. For the second set, our script finds the mean squared velocity at each energy in bins of 0.005 meV, on up to eight randomly shifted k-meshes.", "BoltzTraP2 interpolated the bands from 1,235 k-points that symmetry leaves distinct, and misses further points near the edges by about 1 meV. The crystal's lattice planes lie up to 12.2 Å apart, so each k-point near a band edge was put on a line of 16 across the zone, at right angles to those planes. As a check, the sums were repeated with lines of half as many, and with a Fourier series that is smoother from one line to the next, each time with other random shifts. That changes the given tables of Seebeck coefficients and conductivities by 3% or less, with a coefficient's size taken as at least 86 μV/K and at most 500.", "The highest power factor is sought among the dopings of 10¹⁷ to 10²¹ per cm³ that give the coefficient the carriers' own sign, and leave the Fermi level within 0.5 eV of the gap. At 300, 600 and 900 K it is still rising at one of those limits."]}, "run_times": {"this_property": ["r²SCAN+SOC single point with band energies, 5 runs (34 atoms, 30 k-points): from 35 s (bands at 6 k-points) to 1.8 min (bands at 46 k-points) on 16 vCPUs, summing to 5.5 min.", "Gaussian-process model of a hybrid's correction to the bands, 3 runs: 1 to 2 s each on 4 vCPUs (AMD EPYC), summing to 5 s.", "HSE06+SOC single point with band energies, 5 runs (34 atoms, 15 k-points, bands at 6 k-points, light settings): 2.1 to 3.5 min each on 32 vCPUs (Intel Xeon), summing to 14 min.", "r²SCAN+SOC single point with band energies, 19 runs (34 atoms, 30 k-points): from 52 s (bands at 59 k-points) to 5.1 min (bands at 58 k-points) on 16 vCPUs (Intel Xeon), summing to 54 min.", "BoltzTraP2, band interpolation and Boltzmann transport, 3 runs (34 atoms, 30 bands): from 43 s (623 irreducible k-points) to 52 s (1,235 irreducible k-points) on 4 vCPUs (AMD EPYC), summing to 2.3 min.", "Together these used 24 vCPU-hours."]}}